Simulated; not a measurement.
{"case": "Ga in place of Ge at the interface of GeO₂ on Ge(001)", "method": "The results below are calculated by density functional theory, and not measured. Each follows the name of its functional. The learned potential PET-MAD relaxed 282 starting structures. From its lowest and displacements of the best, r²SCAN in our DFT code (PAW, 500 eV, Gaussian smearing of 0.1 eV) relaxed 38 to 0.02 eV/Å on a shifted 3×3 k-mesh, and gave the listed sites' values on 5×5. The slab has a dipole correction. Its two ends are held, at the distance that PET-MAD's relaxation or else the clean cell gave, unless r²SCAN's stress across it was over 0.3 GPa and so reset that. HSE06, also in our DFT code, ran on the whole cell at r²SCAN's structures. Its value is its difference from r²SCAN on 2×2, added to r²SCAN's. Taking that on 2×2 with another shift instead moves the energies and shifts that are given by up to 0.04 eV. For 1 of HSE06's sites our DFT code warned that a state with a gap or unpaired electrons might lie lower, which wasn't pursued. For the lower density, only each region's lowest site, and any undistorted rival of a distorted one, were relaxed again by r²SCAN in a wider cell, with spin where they had it and values on 3×3. The meshes leave a change of under about 0.03 eV between the densities unresolved. A site has spin only where a moment is given. Nothing has spin–orbit coupling.", "check_against_measurements": "This method failed its check against measurements: at Si/SiO₂, r²SCAN missed six segregation energies from silicon's interior by 0.46 eV (root mean square), binding all five donors and acceptors 0.4 to 0.5 eV too weakly, and HSE06 did no better. Four energies that involve the oxide's interior put the dopant 2.5 to 4.6 eV too high there, and five potential steps missed measured changes in the band offset, mostly at unknown densities of dopant, by 1.06 eV, against 0.64 eV for guessing no change. No measurement tested the offsets themselves, which site is lowest, or any interface but SiO₂ on Si and on SiC.", "numerical_checks": "In 13 cases at insulators, r²SCAN single points in VASP came within 0.06 eV of our DFT code's for one segregation energy each and any shift, and a finer k-mesh moved those by up to 0.03 eV. A longer search found one lower site for that energy, of N by 0.18 eV, and a form of Se in Si that only a dense sheet can take.", "limits": "This is one ordered interface at 0 K, with one dopant atom in each cell. It has no steps, dislocations, vacancies, clusters or second phases, which can dominate a real sample, and nothing tests whether so much of the dopant would dissolve.", "interface": "Calculated figures here are r²SCAN's, unless another method is named. The slab has 30 Å of Ge(001), at r²SCAN's lattice constant (a = 5.676 Å), under 17 Å of GeO₂. The oxide is one small network of GeO₄ tetrahedra, of about 3.6 g/cm³ on average, which stands in for the glass but repeats with the cell. The middle of its widest cage is about 2.9 Å from the nearest atom. No bond dangles, and hydrogen closes both outer faces. The cell has four Ge atoms that bond both to O and to the semiconductor, with which they are counted. They lie in one plane, and each has two O neighbours. Two O atoms each bridge two of them. It is from 96 networks that were annealed by switching bonds under a model of springs. Of the denser ones, the learned potential PET-MAD picked and annealed four of low energy, and r²SCAN's energies chose among those. A real interface has many local structures, and this is only one. It was relaxed in r²SCAN with its top free, and its outer atoms at both ends are held from then on. Two dozen coolings of 3 ps with PET-MAD, which began at 700 to 1900 K, all returned to it.", "definitions": "The segregation energy is that of the cell with Ga on the lowest site found at the interface, less that with it on the lowest found in one side's interior, both in place of Ge. It is negative where the dopant prefers the interface, which reaches from about 3.6 Å under the boundary to 3.5 Å over it. The boundary is the height at which Ge, below, meets GeO₂. The energies in sites count from that lowest site at the interface. Every cell is neutral and has one dopant, so in an interior too the dopants form a sheet. Its carriers can pass to the other side, 1 to 2 nm away, so that reference isn't a bulk crystal's at a set Fermi level. The shift, or potential step, is the rise that the dopant gives to the bands of GeO₂ against those of Ge, from the electrostatic potential at each side's deep atoms. Ga was also tried in place of O or as an interstitial, with DFT only where the potential put that near the lowest. Sites that replace different atoms are compared at the chemical potentials that the crystals Ge and GeO₂ set, which is the oxygen-poor limit, with silica or germania in the quartz form.", "warnings": ["Some of these results are doubtful; see the notes after them."], "dopant_density_in_1e14_per_cm2": 1.55, "segregation_energy_eV": {"from the interior of Ge": {"r2SCAN": -0.26, "HSE06": -0.22}, "from the interior of GeO₂": {"r2SCAN": null, "HSE06": null}}, "potential_step_eV": {"r2SCAN": 0.61, "HSE06": 0.64}, "lowest_site_at_the_interface": {"relaxed_in": "r2SCAN", "place": "the first atomic layer of Ge", "sort": "in place of Ge", "height_over_the_boundary_A": -0.4, "neighbours": "2 O at 1.80 to 1.81 Å and 2 Ge at 2.48 to 2.52 Å", "replaces_atom": 1}, "partition_energy_eV": {"inside GeO₂ less inside Ge": {"r2SCAN": null, "HSE06": null}}, "at_a_lower_density_in_r2SCAN": {"dopant_density_in_1e14_per_cm2": 0.78, "segregation_energy_eV": {"from the interior of Ge": -0.16, "from the interior of GeO₂": null}, "potential_step_eV": 0.38, "neighbours_at_the_interface": "2 O at 1.80 to 1.81 Å and 2 Ge at 2.45 to 2.49 Å"}, "sites": [{"relaxed_in": "r2SCAN", "place": "the interior of Ge", "sort": "in place of Ge", "height_over_the_boundary_A": -13.3, "neighbours": "4 Ge at 2.42 to 2.43 Å", "replaces_atom": 37, "counts_as_the_interface": false, "energy_eV": {"r2SCAN": 0.26, "HSE06": 0.22}}, {"relaxed_in": "r2SCAN", "place": "the sixth atomic layer of Ge", "sort": "in place of Ge", "height_over_the_boundary_A": -7.6, "neighbours": "4 Ge at 2.43 Å", "replaces_atom": 21, "counts_as_the_interface": false, "energy_eV": {"r2SCAN": 0.22}, "raises_the_upper_ends_levels_against_the_lowers_by_eV": {"r2SCAN": 0.1}}, {"relaxed_in": "r2SCAN", "place": "the third atomic layer of Ge", "sort": "in place of Ge", "height_over_the_boundary_A": -3.3, "neighbours": "4 Ge at 2.42 to 2.47 Å", "replaces_atom": 10, "counts_as_the_interface": true, "energy_eV": {"r2SCAN": 0.22}, "potential_step_eV": {"r2SCAN": 0.31}}, {"relaxed_in": "r2SCAN", "place": "the first atomic layer of Ge", "sort": "in place of Ge", "height_over_the_boundary_A": -0.5, "neighbours": "2 O at 1.79 to 1.82 Å and 2 Ge at 2.46 to 2.49 Å", "replaces_atom": 2, "counts_as_the_interface": true, "energy_eV": {"r2SCAN": 0.15}, "potential_step_eV": {"r2SCAN": 0.63}}, {"relaxed_in": "r2SCAN", "place": "the first atomic layer of Ge", "sort": "in place of Ge", "height_over_the_boundary_A": -0.5, "neighbours": "2 O at 1.79 to 1.80 Å and 2 Ge at 2.47 to 2.48 Å", "replaces_atom": 3, "counts_as_the_interface": true, "energy_eV": {"r2SCAN": 0.11}, "potential_step_eV": {"r2SCAN": 0.66}}, {"relaxed_in": "r2SCAN", "place": "the first atomic layer of Ge", "sort": "in place of Ge", "height_over_the_boundary_A": -0.4, "neighbours": "2 O at 1.80 to 1.81 Å and 2 Ge at 2.48 to 2.52 Å", "replaces_atom": 1, "counts_as_the_interface": true, "energy_eV": {"r2SCAN": 0.0, "HSE06": 0.0}, "potential_step_eV": {"r2SCAN": 0.61, "HSE06": 0.64}}, {"relaxed_in": "r2SCAN", "place": "the first atomic layer of Ge", "sort": "in place of Ge", "height_over_the_boundary_A": -0.3, "neighbours": "2 O at 1.78 to 1.81 Å and 2 Ge at 2.52 Å", "replaces_atom": 4, "counts_as_the_interface": true, "energy_eV": {"r2SCAN": 0.02, "HSE06": -0.03}, "potential_step_eV": {"r2SCAN": 0.68, "HSE06": 0.71}}, {"relaxed_in": "r2SCAN", "place": "the interior of GeO₂", "sort": "in place of Ge", "height_over_the_boundary_A": 6.8, "neighbours": "4 O at 1.82 to 1.83 Å", "replaces_atom": 99, "moment_muB": {"r2SCAN": 0.4}, "counts_as_the_interface": false, "energy_eV": {"r2SCAN": 1.63}, "raises_the_upper_ends_levels_against_the_lowers_by_eV": {"r2SCAN": 2.23}}, {"relaxed_in": "r2SCAN", "place": "the interior of GeO₂", "sort": "in place of Ge", "height_over_the_boundary_A": 6.9, "neighbours": "4 O at 1.80 to 1.84 Å", "replaces_atom": 107, "moment_muB": {"r2SCAN": 0.5}, "counts_as_the_interface": false, "energy_eV": {"r2SCAN": 1.6}, "raises_the_upper_ends_levels_against_the_lowers_by_eV": {"r2SCAN": 2.2}}], "change_in_an_electrons_potential_energy": {"about": "In r²SCAN, with the dopant on that lowest site: the median over the other atoms in slices of 4 Å, against the deep atoms of Ge.", "height_over_the_boundary_A": [-30, -26, -22, -18, -14, -10, -6, -2, 2, 6, 10, 14, 16], "eV": [-0.01, -0.01, 0.0, 0.01, 0.03, 0.07, 0.16, 0.29, 0.57, 0.61, 0.61, 0.61, 0.61]}, "why_null": ["For r²SCAN's segregation energy from GeO₂, HSE06's segregation energy from GeO₂, r²SCAN's partition energy, HSE06's partition energy and the lower density's energy from GeO₂: inside GeO₂ the dopant trades charge with Ge, so that its energy there is largely that of charging the slab, and depends on its depth."], "structures": {"about": "Cartesian positions in Å, both relaxed in r²SCAN. The doped one has the lowest site at the interface, and began from PET-MAD's relaxed structure. Atoms count from 1.", "cell": [[8.0271, 0.0, 0.0], [0.0, 8.0271, 0.0], [0.0, 0.0, 61.9253]], "boundary_z": 37.73, "held_atoms": [81, 82, 83, 84, 85, 86, 87, 88, 89, 90, 91, 92, 93, 94, 95, 96, 104, 108, 113, 118, 119, 120, 121, 123, 129, 133, 139, 144], "clean": ["Ge 3.876 1.667 37.142", "Ge 4.126 6.406 37.097", "Ge 8.001 2.285 37.131", "Ge 0.034 5.613 37.296", "Ge 5.948 2.057 35.851", "Ge 6.129 6.059 35.801", "Ge 1.938 1.941 35.719", "Ge 2.028 5.996 35.889", "Ge 5.991 4.042 34.399", "Ge 6.077 0.048 34.403", "Ge 1.945 7.948 34.366", "Ge 2.034 4.014 34.407", "Ge 4.010 4.025 32.954", "Ge 4.020 8.002 33.017", "Ge 8.015 0.002 32.912", "Ge 0.000 4.018 33.002", "Ge 4.016 1.987 31.580", "Ge 4.012 6.030 31.547", "Ge 0.015 2.031 31.545", "Ge 8.003 6.001 31.542", "Ge 6.019 2.004 30.143", "Ge 6.008 6.009 30.115", "Ge 2.022 2.011 30.133", "Ge 1.997 6.024 30.135", "Ge 6.009 4.001 28.705", "Ge 6.021 8.028 28.713", "Ge 2.003 0.003 28.713", "Ge 2.014 4.017 28.712", "Ge 4.010 4.012 27.280", "Ge 4.012 0.000 27.293", "Ge -0.001 0.002 27.289", "Ge 0.000 4.008 27.296", "Ge 4.009 2.003 25.865", "Ge 4.014 6.023 25.867", "Ge -0.001 2.007 25.868", "Ge -0.001 6.017 25.874", "Ge 6.018 2.006 24.447", "Ge 6.022 6.020 24.448", "Ge 2.004 2.004 24.444", "Ge 2.005 6.019 24.449", "Ge 6.019 4.013 23.027", "Ge 6.021 8.027 23.026", "Ge 2.004 8.024 23.025", "Ge 2.006 4.013 23.026", "Ge 4.013 4.013 21.605", "Ge 4.013 8.025 21.606", "Ge -0.001 8.026 21.603", "Ge -0.001 4.013 21.605", "Ge 4.013 2.006 20.185", "Ge 4.013 6.020 20.183", "Ge -0.001 2.007 20.183", "Ge 8.026 6.019 20.183", "Ge 6.019 2.006 18.763", "Ge 6.019 6.019 18.762", "Ge 2.006 2.006 18.763", "Ge 2.006 6.020 18.762", "Ge 6.019 4.013 17.341", "Ge 6.020 8.027 17.341", "Ge 2.006 8.027 17.341", "Ge 2.006 4.013 17.341", "Ge 4.013 4.013 15.920", "Ge 4.013 8.027 15.920", "Ge -0.001 8.027 15.920", "Ge -0.001 4.013 15.921", "Ge 4.013 2.006 14.499", "Ge 4.013 6.020 14.500", "Ge 0.000 2.006 14.500", "Ge 0.000 6.020 14.500", "Ge 6.020 2.007 13.079", "Ge 6.020 6.020 13.079", "Ge 2.006 2.006 13.079", "Ge 2.006 6.020 13.079", "Ge 6.020 4.013 11.660", "Ge 6.020 8.027 11.660", "Ge 2.006 8.027 11.660", "Ge 2.006 4.013 11.660", "Ge 4.013 4.014 10.243", "Ge 4.013 8.027 10.243", "Ge 0.000 8.027 10.243", "Ge 0.000 4.014 10.243", "Ge 4.014 2.007 8.832", "Ge 4.014 6.020 8.832", "Ge 0.000 2.007 8.832", "Ge 0.000 6.020 8.832", "Ge 6.020 2.007 7.413", "Ge 6.020 6.020 7.413", "Ge 2.007 2.007 7.413", "Ge 2.007 6.020 7.413", "H 6.020 0.818 6.450", "H 6.020 3.196 6.450", "H 6.020 7.209 6.450", "H 6.020 4.831 6.450", "H 2.007 3.196 6.450", "H 2.007 0.818 6.450", "H 2.007 4.831 6.450", "H 2.007 7.209 6.450", "Ge 7.609 3.273 45.441", "Ge 7.651 6.849 49.259", "Ge 2.911 5.991 44.554", "Ge 0.466 4.006 48.285", "Ge 5.401 6.855 42.627", "Ge 3.297 4.952 49.838", "Ge 0.066 1.557 40.269", "Ge 3.054 3.064 53.913", "Ge 3.123 2.683 40.228", "Ge 0.782 6.549 40.362", "Ge 4.555 3.176 44.752", "Ge 0.367 4.806 53.987", "Ge 4.250 2.291 51.121", "Ge 4.688 7.816 49.187", "Ge 3.561 0.571 46.463", "Ge 5.453 1.869 42.007", "Ge 6.067 2.461 53.647", "Ge 3.937 5.746 40.140", "Ge 0.491 1.130 47.338", "Ge 0.096 5.277 43.200", "Ge 1.565 6.677 51.797", "H 2.090 7.804 52.651", "H 7.842 5.519 55.205", "H 6.179 1.213 54.505", "H 2.640 1.928 54.836", "O 0.214 0.012 41.078", "O 2.084 4.485 54.239", "O 0.081 3.915 37.808", "O 5.901 0.467 42.928", "O 3.892 6.291 48.899", "O 3.800 0.832 50.270", "O 2.076 4.175 48.887", "O 4.747 3.518 54.183", "O 7.968 1.583 45.735", "O 0.983 7.268 50.255", "O 1.238 6.215 44.125", "O 2.914 2.523 52.240", "O 0.085 3.632 43.806", "O 3.264 4.327 44.952", "O 0.445 5.264 41.492", "O 4.891 0.520 47.606", "O 5.910 3.576 45.775", "O 7.617 3.261 53.725", "O 7.942 7.558 47.687", "O 6.222 7.536 49.966", "O 5.136 3.178 43.106", "O 3.247 6.970 45.942", "O 0.230 5.807 52.554", "O 3.607 4.218 40.905", "O 7.422 5.123 49.091", "O 5.304 6.522 40.910", "O 7.964 2.341 48.502", "O 3.911 1.587 45.096", "O 7.930 6.376 38.868", "O 4.044 0.023 37.779", "O 3.775 6.534 43.144", "O 2.827 5.510 51.426", "O 2.232 1.192 47.402", "O 4.482 3.691 50.098", "O 4.445 5.407 38.508", "O 6.523 5.891 43.533", "O 0.478 4.294 46.552", "O 6.700 2.394 40.900", "O 3.469 2.679 38.524", "O 1.435 2.569 40.591", "O 7.966 1.238 38.552", "O 2.489 6.723 40.036", "O 4.019 1.459 41.088", "O 5.752 2.023 51.978"], "doped": ["Ga 3.930 1.650 37.287", "Ge 4.193 6.366 37.122", "Ge 8.086 2.284 37.105", "Ge 0.078 5.624 37.251", "Ge 5.955 2.048 35.846", "Ge 6.164 6.036 35.758", "Ge 2.057 1.961 35.685", "Ge 2.095 5.999 35.856", "Ge 6.044 4.011 34.378", "Ge 6.109 0.052 34.400", "Ge 1.993 7.964 34.354", "Ge 2.068 4.016 34.376", "Ge 4.055 4.023 32.927", "Ge 4.060 8.000 32.987", "Ge 8.048 0.000 32.898", "Ge 0.038 4.015 32.957", "Ge 4.052 1.985 31.555", "Ge 4.052 6.028 31.520", "Ge 0.051 2.021 31.520", "Ge 8.041 6.006 31.514", "Ge 6.053 2.001 30.118", "Ge 6.045 6.012 30.089", "Ge 2.057 2.006 30.108", "Ge 2.034 6.023 30.111", "Ge 6.044 4.000 28.683", "Ge 6.054 8.028 28.686", "Ge 2.037 0.000 28.688", "Ge 2.045 4.014 28.690", "Ge 4.042 4.011 27.261", "Ge 4.043 -0.002 27.269", "Ge 0.031 0.000 27.266", "Ge 0.031 4.007 27.274", "Ge 4.038 2.003 25.843", "Ge 4.042 6.020 25.844", "Ge 0.028 2.005 25.845", "Ge 0.027 6.015 25.850", "Ge 6.045 2.005 24.425", "Ge 6.048 6.018 24.426", "Ge 2.031 2.004 24.422", "Ge 2.032 6.018 24.427", "Ge 6.043 4.012 23.002", "Ge 6.044 8.025 23.003", "Ge 2.028 8.023 23.002", "Ge 2.030 4.012 23.002", "Ge 4.035 4.012 21.581", "Ge 4.035 8.024 21.582", "Ge 0.021 8.025 21.580", "Ge 0.021 4.012 21.581", "Ge 4.032 2.005 20.159", "Ge 4.032 6.019 20.158", "Ge 0.018 2.005 20.158", "Ge 8.045 6.018 20.158", "Ge 6.037 2.005 18.737", "Ge 6.037 6.019 18.736", "Ge 2.024 2.005 18.737", "Ge 2.024 6.019 18.737", "Ge 6.034 4.012 17.314", "Ge 6.034 8.026 17.315", "Ge 2.021 8.026 17.315", "Ge 2.021 4.012 17.315", "Ge 4.026 4.012 15.893", "Ge 4.026 8.026 15.893", "Ge 0.013 8.026 15.893", "Ge 0.013 4.012 15.893", "Ge 4.023 2.006 14.472", "Ge 4.023 6.019 14.472", "Ge 0.010 2.006 14.472", "Ge 0.010 6.019 14.472", "Ge 6.029 2.006 13.051", "Ge 6.029 6.020 13.051", "Ge 2.015 2.006 13.051", "Ge 2.015 6.020 13.051", "Ge 6.026 4.013 11.632", "Ge 6.026 8.026 11.631", "Ge 2.012 8.026 11.631", "Ge 2.012 4.013 11.632", "Ge 4.018 4.013 10.214", "Ge 4.018 8.027 10.214", "Ge 0.005 8.027 10.214", "Ge 0.005 4.013 10.214", "Ge 4.014 2.007 8.802", "Ge 4.014 6.020 8.802", "Ge 0.000 2.007 8.802", "Ge 0.000 6.020 8.802", "Ge 6.020 2.007 7.383", "Ge 6.020 6.020 7.383", "Ge 2.007 2.007 7.383", "Ge 2.007 6.020 7.383", "H 6.020 0.818 6.420", "H 6.020 3.196 6.420", "H 6.020 7.209 6.420", "H 6.020 4.831 6.420", "H 2.007 3.196 6.420", "H 2.007 0.818 6.420", "H 2.007 4.831 6.420", "H 2.007 7.209 6.420", "Ge 7.614 3.289 45.412", "Ge 7.655 6.865 49.241", "Ge 2.909 6.001 44.515", "Ge 0.474 4.022 48.257", "Ge 5.395 6.852 42.577", "Ge 3.296 4.962 49.828", "Ge 0.022 1.562 40.266", "Ge 3.054 3.064 53.913", "Ge 2.996 2.701 40.288", "Ge 0.773 6.552 40.317", "Ge 4.565 3.191 44.721", "Ge 0.367 4.806 53.987", "Ge 4.249 2.300 51.117", "Ge 4.686 7.829 49.167", "Ge 3.565 0.581 46.431", "Ge 5.388 1.863 41.969", "Ge 6.067 2.461 53.647", "Ge 3.914 5.713 40.116", "Ge 0.496 1.147 47.311", "Ge 0.095 5.283 43.159", "Ge 1.560 6.681 51.793", "H 2.090 7.804 52.651", "H 7.842 5.519 55.205", "H 6.179 1.213 54.505", "H 2.640 1.928 54.836", "O 0.180 -0.002 41.037", "O 2.084 4.485 54.239", "O 0.102 3.924 37.747", "O 5.891 0.465 42.869", "O 3.887 6.303 48.889", "O 3.802 0.848 50.251", "O 2.083 4.184 48.867", "O 4.747 3.518 54.183", "O 7.964 1.597 45.710", "O 0.977 7.280 50.254", "O 1.237 6.224 44.081", "O 2.914 2.523 52.240", "O 0.091 3.642 43.776", "O 3.268 4.337 44.913", "O 0.429 5.269 41.446", "O 4.889 0.522 47.581", "O 5.917 3.602 45.746", "O 7.617 3.261 53.725", "O 7.956 7.574 47.670", "O 6.222 7.550 49.941", "O 5.166 3.181 43.081", "O 3.244 6.983 45.903", "O 0.230 5.807 52.554", "O 3.540 4.232 40.947", "O 7.430 5.139 49.063", "O 5.285 6.506 40.861", "O 7.970 2.358 48.474", "O 3.928 1.599 45.068", "O 7.922 6.382 38.814", "O 4.169 -0.062 37.814", "O 3.769 6.545 43.104", "O 2.819 5.514 51.415", "O 2.237 1.210 47.365", "O 4.482 3.703 50.097", "O 4.427 5.291 38.495", "O 6.520 5.896 43.487", "O 0.488 4.307 46.523", "O 6.575 2.340 40.773", "O 3.185 2.653 38.577", "O 1.324 2.591 40.749", "O 8.054 1.260 38.533", "O 2.474 6.704 39.960", "O 3.906 1.469 41.134", "O 5.749 2.026 51.976"]}, "notes_on_the_results": {"warnings": ["The doped cell has a partly filled band. So its step includes the band bending in Ge by any carriers that balance the dopant's charge, and isn't a change in the band offset."]}, "run_times": ["r²SCAN relaxation in our DFT code, 17 runs (165 atoms): 300 to 796 s each on 16 vCPUs (AMD EPYC).", "search of the dopant's sites with the learned potential PET-MAD (165 atoms): 533 s on 16 vCPUs (AMD EPYC).", "r²SCAN relaxation in our DFT code, 30 runs (165 to 330 atoms): 408 to 2,366 s each on 32 vCPUs (AMD EPYC, Intel Xeon).", "r²SCAN single point in our DFT code, 17 runs (2 to 165 atoms): 6 to 804 s each on 16 vCPUs (AMD EPYC).", "r²SCAN single point in our DFT code, 6 runs (165 to 330 atoms): 192 to 758 s each on 32 vCPUs (AMD EPYC).", "r²SCAN single point in our DFT code, 2 runs (165 atoms): 857 to 895 s each on 60 vCPUs (AMD EPYC).", "HSE06 single point in our DFT code, 8 runs (165 atoms): 146 to 227 s each on 32 vCPUs (AMD EPYC).", "r²SCAN band edges of a bulk crystal in our DFT code, 2 runs (2 atoms): 4 to 6 s each on 16 vCPUs (AMD EPYC).", "HSE06 band edges of a bulk crystal in our DFT code (2 atoms): 6 s on 16 vCPUs (AMD EPYC)."]}